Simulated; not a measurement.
{"formula": "Ca2NpHfN4", "space_group": "P2/m", "property": "band gap", "method": {"name": "HSE06, without phonons or spin–orbit coupling", "program": "dft", "known_error": "We have no test on such magnets, and in our tests on four magnetic dioxides of actinides HSE06 missed the measured gap by 0.3 eV on average."}, "notes": ["Whether the gap is direct is judged in the zone of the magnetic cell, which is twice as large as the crystal's primitive cell and folds its bands.", "HSE06 with spin–orbit coupling isn't set up here for magnets.", "Spin–orbit coupling, which is left out, splits a partly filled f shell, and may change this gap markedly.", "The remaining notes are on the crystal's structure and ground state.", "A partly filled 5f shell has several states in r²SCAN, and a calculation can end in one that is up to 0.1 eV per atom above the lowest, with another gap and another ranking of the magnetic orders. In our tests, r²SCAN's volumes for metals with moments on uranium, plutonium or americium ran from 6% too small to 15% too large.", "The ground state's moments on neptunium are the spins alone, without the orbital moments that spin–orbit coupling brings. The real moments on neptunium, and their order, may be quite different, and in many such metals they vanish.", "DFT can miss strong correlation in the 5f bands of neptunium, so the real states at the Fermi level may be quite different.", "r²SCAN can give a metal moments that are too large, or that the real one lacks, and can choose the wrong order."], "caution": "The crystal's structure or ground state is in some doubt; see the notes after the results.", "structure": {"cell": {"a": 5.896, "b": 3.402, "c": 5.943, "beta": 108.91}, "sites": [["Ca", "1a", 0, 0, 0], ["Ca", "1e", 0.5, 0.5, 0], ["Np", "1f", 0, 0.5, 0.5], ["Hf", "1g", 0.5, 0, 0.5], ["N", "2m", 0.2527, 0, 0.7158], ["N", "2n", 0.27, 0.5, 0.2857]], "relaxed_in": "r²SCAN", "starting_structure": "a calculated one from the Alexandria database"}, "values": {"band_gap_eV": 0.91, "gap_type": "direct", "least_direct_gap_eV": 0.91, "band_gap_with_spin_orbit_eV": null}, "ground_state": {"method": "r²SCAN", "program": "dft", "energy_above_hull_meV_per_atom": 24, "band_gap_eV": 0.0, "band_gap_with_spin_orbit_eV": 0.0, "magnetic_order": "antiferromagnetic"}, "notes_on_the_results": {"notes": ["The structure was relaxed as a metal's, since r²SCAN leaves it no gap.", "The remaining notes are on the crystal's structure and ground state.", "The ground state's bands, in r²SCAN, touch or overlap only slightly, and that functional can close a real gap.", "Spin–orbit coupling takes the ground state's density of states at the Fermi level from 0.07 to 0.10 per eV per atom."]}, "run_times": {"this_property": ["HSE06 single point with band energies, 3 runs (16 atoms, 70 k-points, spin-polarised): from 13 min (bands at 5 k-points) to 23 min (bands at 11 k-points) on 16 vCPUs (Intel Xeon), summing to 54 min.", "PBEsol+U single point, 2 runs (16 atoms, 18 k-points, spin-polarised): 16 to 52 s each on 4 vCPUs (Intel Xeon).", "PBEsol+U search for the lowest filling of the orbitals (16 atoms, 18 k-points, spin-polarised, light settings): 1.9 min on 4 vCPUs (Intel Xeon).", "Together these used 15 vCPU-hours."]}}